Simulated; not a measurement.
{"formula": "CaLaIrGa", "space_group": "Amm2", "property": "Bader charges", "method": {"name": "r²SCAN, with Bader's analysis of the density", "program": "our DFT code", "known_error": "In our tests on over 100 crystals, our DFT code's and VASP's mean charges of an element differed by 0.01 e in the median, and by about 0.3 e at most, in perchlorates, where our DFT code's match a calculation with all the electrons."}, "notes": ["A Bader charge is not an oxidation state: in a salt it's usually smaller, and in an alloy it also counts how the atoms share the space.", "Our own script averages the atoms' charges, and gives any maximum of the density on a bond between two like atoms of a non-metal or metalloid to those atoms.", "Electrons between the atoms, as in an electride, count as an atom's unless the density has a maximum there.", "The values leave out spin–orbit coupling."], "structure": {"cell": {"a": 4.007, "b": 4.247, "c": 11.694}, "sites": [["Ca", "2a", 0, 0, 0], ["La", "2b", 0.5, 0, 0.2837], ["Ir", "2a", 0, 0, 0.7219], ["Ga", "2b", 0.5, 0, 0.583]], "relaxed_in": "r²SCAN", "starting_structure": "a calculated one from the Alexandria database"}, "values": {"mean_charges_e": {"Ca": 1.33, "La": 1.31, "Ir": -1.87, "Ga": -0.77}, "mean_basin_volumes_Å3": {"Ca": 15.2, "La": 24.1, "Ir": 32.5, "Ga": 27.6}}, "ground_state": {"method": "r²SCAN", "program": "our DFT code", "energy_above_hull_meV_per_atom": 24, "magnetic_order": "none"}, "run_times": {"this_property": ["Our DFT code, r²SCAN single point with Bader charges (4 atoms, 2,160 k-points): 59 s on 4 vCPUs (AMD EPYC)."]}}